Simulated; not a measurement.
{"formula": "Nb6MnAl", "space_group": "Pm-3", "property": "magnetic moments under pressure", "method": {"name": "r²SCAN, from cells of slightly less and more volume with the shape and atoms relaxed, at 0 K", "program": "dft", "known_error": "In our tests of r²SCAN on three strongly magnetic metals, the net moment's fall with pressure was within 12% of the measured one in two of them, but three times too small in YFe₂, and in 29 crystals whose d ln m/d ln V was 1 or more, another meta-GGA found no magnetic order in half, and typically differed by a factor of two in the rest."}, "notes": ["The remaining notes are on the crystal's structure and ground state.", "r²SCAN can give a metal moments that are too large, or that the real one lacks, and can choose the wrong order."], "structure": {"cell": {"a": 5.169}, "sites": [["Nb", "6f", 0.2462, 0, 0.5], ["Mn", "1a", 0, 0, 0], ["Al", "1b", 0.5, 0.5, 0.5]], "relaxed_in": "r²SCAN", "starting_structure": "a calculated one from the Alexandria database"}, "values": {"log_moment_slope_with_log_volume": 1.83, "hydrostatic_bulk_modulus_GPa": 159}, "ground_state": {"method": "r²SCAN", "program": "dft", "energy_above_hull_meV_per_atom": 0, "magnetic_order": "ferrimagnetic"}, "notes_on_the_results": {"notes": ["With 2% less and more volume (steps of 0.02 in ln V), and the shape and atoms relaxed, in the same magnetic order, the pressure changes by +3.31 and −3.07 GPa, which is a bulk modulus of 159 GPa.", "The integral of the spin density's size, which is 0.76 μB per atom, changes by −3.75% when squeezed and by +3.57% when stretched, so d ln m/d ln V is 1.83. The net moment changes by +0.017 and −0.022 μB per formula unit."]}, "run_times": {"this_property": ["r²SCAN relaxation in a fixed cell, 3 runs (8 atoms, 686 k-points, spin-polarised): from 9 s (1 step) to 15 s (3 steps) on 16 vCPUs, summing to 33 s."]}}